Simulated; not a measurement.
{"formula": "Cs2KAlF6", "space_group": "Fm-3m", "property": "Bader charges", "method": {"name": "r²SCAN, with Bader's analysis of the density", "program": "our DFT code", "known_error": "In our tests on over 100 crystals, our DFT code's and VASP's mean charges of an element differed by 0.01 e in the median, and by about 0.3 e at most, in perchlorates, where our DFT code's match a calculation with all the electrons."}, "notes": ["A Bader charge is not an oxidation state: in a salt it's usually smaller, and in an alloy it also counts how the atoms share the space.", "Our own script averages the atoms' charges, and gives any maximum of the density on a bond between two like atoms of a non-metal or metalloid to those atoms.", "The remaining notes are on the crystal's structure and ground state.", "The gap of a halide in r²SCAN is typically 25 to 35% too narrow, by our tests."], "structure": {"cell": {"a": 8.865}, "sites": [["Cs", "8c", 0.25, 0.25, 0.25], ["K", "4a", 0, 0, 0], ["Al", "4b", 0.5, 0.5, 0.5], ["F", "24e", 0.294, 0, 0]], "relaxed_in": "r²SCAN", "starting_structure": "a calculated one from the Materials Project"}, "values": {"mean_charges_e": {"Cs": 0.92, "K": 0.89, "Al": 2.63, "F": -0.89}, "mean_basin_volumes_Å3": {"Cs": 32.5, "K": 18.1, "Al": 3.1, "F": 14.7}}, "ground_state": {"method": "r²SCAN", "program": "our DFT code", "energy_above_hull_meV_per_atom": 0, "magnetic_order": "none"}, "run_times": {"this_property": ["Our DFT code, r²SCAN single point with Bader charges (10 atoms, 6×6×6 k-mesh): 9 s on 4 vCPUs (Intel Xeon)."]}}